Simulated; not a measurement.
{"title": "On LaCl₃(10-10), one La atom takes 2 OCH₃ in exchange for the surface's halide", "sort": "ligand exchange", "process": "A model of a step in thermal atomic layer etching. Materials and reagents are varied systematically, so this pair needn't be a known or workable etch.", "surface": "LaCl₃(10-10). The reacting atom is one of the top La atoms, chosen for its low coordination. It starts with 8 Cl as neighbours, of which no Cl is terminal.", "notation": "Each energy is that of its equation's right side less the left, so it's negative where energy is released. What isn't in square brackets is a gas.", "series": [{"series": "On chlorides, heavier halides and chlorinated surfaces, a metal atom takes 2 OCH₃ in exchange for the surface's halide", "what_changes": "the surface", "here": "LaCl₃(10-10)"}, {"series": "On LaCl₃(10-10), one La atom takes 2 of an anionic ligand in exchange for the surface's halide", "what_changes": "the ligand", "here": "OCH₃"}, {"series": "On LaCl₃(10-10), one La atom takes one OCH₃ after another", "what_changes": "their number", "here": 2}], "method": {"slab": "The slab was cut from the crystal, at r²SCAN+rVV10's lattice, as a stoichiometric and nonpolar one whose ending the learned potential PET-MAD chose. Both its sides were relaxed in r²SCAN+rVV10 before its lowest atoms were held. For this record DFT relaxed all but the 24 held atoms of the slab's 96 (La₂₄Cl₇₂), in a periodic cell of 14.92 by 15.09 Å at 60° (1.96 nm²) that is 32.5 Å high.", "dft": "Plane-wave PAW DFT in our DFT code, with a cutoff of 570 eV (around which the plane waves fade out), the Γ point alone, Gaussian smearing of 0.02 eV and a dipole correction. Each gas is one molecule in a box, at the same cutoff. Structures were converged on r²SCAN+rVV10's own forces, to 0.03 eV/Å unless a doubt says otherwise, by our optimiser, in which a learned potential only chooses the next point. Each energy is then a single point with a search for lower electronic states, magnetic ones included. The values in HSE06-D3(BJ), rev-vdW-DF2, RPBE and ωB97M-V are such single points on r²SCAN+rVV10's structures, and not those methods' own minima or saddles. RPBE has no dispersion term, so can put a state that dispersion binds, as it does a large adsorbed molecule, far too high.", "search": "Each changed surface was searched with the potential PET-MAD-S 1.6, learned from r²SCAN without spin, with D3(BJ) added, in 144 to 480 relaxations from random starts, short hot dynamics, ligands placed anew and hops of anions. Only forms in which every ligand is whole and bonded to the reacting atom, and no other metal atom has moved by over 1.6 Å, were counted. Those counts include a deeper search, from new starts and with more moves of anions, for the surface with 2 OCH₃ on its La atom and 2 Cl fewer and the surface without its La atom and 3 Cl. The vacancy was also searched without the limit on moves, which gained 0.1 eV at most. Molecules' shapes and spins were searched with the learned potential OrbMol-v2. DFT relaxed the lowest one or few of each, and its own lowest is given. A lower form may exist.", "crystal": "The bulk crystal is LaCl₃ in the space group P6_3/m, relaxed in r²SCAN+rVV10, with a 4×4×5 mesh of k-points."}, "known_errors": ["This sort missed our check against the temperatures at which chlorosilanes and TiCl₄ begin to etch fluoride powders, which tests only an order. Over 17 cases, the energy of an atom's whole removal from one flat face in r²SCAN+rVV10 put 28 of 38 like pairs (74%) in the measured order, where the mark was 75% and chance gives 50%. Those cases rest on seven slabs, and no other ligand or sort of surface was tested.", "A search with twice the effort and another seed led DFT to a form of one of the changed surfaces over 0.1 eV lower in 11 of 46 repeated cases (by up to 1.33 eV). Those repeats were made without any deeper search. On halides, slabs with 1.5 to 2.1 times the atoms changed 12 cases' energies by 0.076 eV on average (2.1% of their mean size), and by at most 0.22. VASP, on the same structures and where it found the same total moments, changed 26 cases' energies by 0.035 eV on average (1.3% of their mean size), and by at most 0.18. A finer k-mesh changed 24 cases' energies by 0.007 eV on average (0.2% of their mean size), and by at most 0.08.", "With two or more ligands on the atom, one search alone can miss a far lower form. ", "Molecules and crystals passed our check of the changes between like cases, against measured or tabulated enthalpies, which include the vibrations that these energies lack. r²SCAN+rVV10's mean errors, with their shares of the enthalpies' mean size, were 0.17 eV (5%) for 19 sublimations of halides, 0.10 eV (9%) for 13 gaseous dimers and adducts, 0.31 eV (33%) for 9 gas reactions that each exchange two to four F for Cl (half of it from InF₃ alone) and 0.33 eV (35%) for 4 reactions that form gaseous acetylacetonates. In the first two groups its values mostly lie above the enthalpies. On r²SCAN+rVV10's structures the four shares were 4, 8, 50 and 52% in HSE06-D3(BJ); 11, 10, 39 and 46% in rev-vdW-DF2; 43, 42, 41 and 53% in RPBE; 4, 5, 35 and 24% in ωB97M-V.", "Energies are electronic ones, extrapolated to no smearing, with no zero-point, thermal or entropy terms and no spin–orbit coupling. They hold for this slab and coverage, and the slab's size wasn't varied for this case.", "These are differences between minima. No barrier was calculated, nor any decomposition of the ligands, and each gas is the one written molecule, though some would condense or form larger ones."], "values": [{"quantity": "energy to take up the last ligand from its acid", "definition": "[the surface with 1 OCH₃ on its La atom and 1 Cl fewer] + CH₃OH → [the surface with 2 OCH₃ on its La atom and 2 Cl fewer] + HCl", "eV": {"r²SCAN+rVV10": 0.46, "HSE06-D3(BJ)": 0.61, "rev-vdW-DF2": 0.41, "RPBE": 0.68, "ωB97M-V": 0.46}, "agreement": "The 4 methods with dispersion agree on the sign, and span 0.20 eV, or 43% of r²SCAN+rVV10's value. RPBE, without dispersion, has the same sign as r²SCAN+rVV10."}, {"quantity": "energy for the atom to leave with its ligands", "definition": "[the surface with 2 OCH₃ on its La atom and 2 Cl fewer] → [the surface without its La atom and 3 Cl] + LaCl(OCH₃)₂", "eV": {"r²SCAN+rVV10": 5.01, "HSE06-D3(BJ)": 4.99, "rev-vdW-DF2": 4.51, "RPBE": 1.9, "ωB97M-V": 5.49}, "agreement": "The 4 methods with dispersion agree on the sign, and span 0.98 eV, or 20% of r²SCAN+rVV10's value. RPBE, without dispersion, has the same sign as r²SCAN+rVV10."}, {"quantity": "energy for the atom to leave as its plain halide", "definition": "[the starting surface] → [the surface without its La atom and 3 Cl] + LaCl₃", "eV": {"r²SCAN+rVV10": 4.93, "HSE06-D3(BJ)": 5.1, "rev-vdW-DF2": 4.51, "RPBE": 2.21, "ωB97M-V": 5.44}, "agreement": "The 4 methods with dispersion agree on the sign, and span 0.93 eV, or 19% of r²SCAN+rVV10's value. RPBE, without dispersion, has the same sign as r²SCAN+rVV10."}, {"quantity": "energy of the whole removal from this site", "definition": "[the starting surface] + 2 CH₃OH → [the surface without its La atom and 3 Cl] + LaCl(OCH₃)₂ + 2 HCl", "eV": {"r²SCAN+rVV10": 5.97, "HSE06-D3(BJ)": 6.19, "rev-vdW-DF2": 5.36, "RPBE": 3.19, "ωB97M-V": 6.47}, "agreement": "The 4 methods with dispersion agree on the sign, and span 1.11 eV, or 19% of r²SCAN+rVV10's value. RPBE, without dispersion, has the same sign as r²SCAN+rVV10."}, {"quantity": "energy of the whole removal from the bulk crystal", "definition": "[one La atom's share of the bulk crystal] + 2 CH₃OH → LaCl(OCH₃)₂ + 2 HCl", "eV": {"r²SCAN+rVV10": 4.53, "HSE06-D3(BJ)": 4.75, "rev-vdW-DF2": 4.04, "RPBE": 2.47, "ωB97M-V": 4.82}, "agreement": "The 4 methods with dispersion agree on the sign, and span 0.78 eV, or 17% of r²SCAN+rVV10's value. RPBE, without dispersion, has the same sign as r²SCAN+rVV10."}], "states": {"about": "All of these are r²SCAN+rVV10's, unless a key names another method. An atom's number is its place in the cell, and a bonded neighbour is any atom within about 1.3 times the sum of the covalent radii. A slab's gap and edges are those of the whole thin slab at its k-points, surface states and underside included, so they aren't the material's own. Where a molecule has no bound empty level, its LUMO is a state of its box. The dipole is the whole cell's, and is positive where its positive end is on top. Numbers differ from state to state. Positions are those of the reacting atom, its ligands and their bonded neighbours, or of the atoms around a vacancy, with the vacuum along +z.", "each": [{"state": "the starting surface", "formula": "La₂₄Cl₇₂", "bonded_neighbours_Å": {"La22": "8 Cl at 2.87 to 3.00"}, "bonds_that_tie_it_to_the_surface_Å": {"La22": [2.87, 2.87, 2.89, 2.93, 2.95, 2.95, 3.0, 3.0]}, "bader_charges_e": {"La22": 2.14}, "gap_eV": {"r²SCAN+rVV10": 4.34, "HSE06-D3(BJ)": 5.71}, "band_edges_from_the_vacuum_eV": {"r²SCAN+rVV10": {"highest_filled": -8.01, "lowest_empty": -3.68}, "HSE06-D3(BJ)": {"highest_filled": -8.57, "lowest_empty": -2.87}}, "dipole_e_Å": -0.01, "positions_Å": "La22 11.19 1.09 16.20; Cl56 10.42 -1.09 14.37; Cl57 13.23 -1.09 16.48; Cl65 12.98 1.09 13.88; Cl75 10.42 3.28 14.37; Cl76 13.23 3.28 16.48; Cl77 8.31 1.09 15.90; Cl85 10.32 -1.09 17.85; Cl89 10.31 3.28 17.85"}, {"state": "the surface with 1 OCH₃ on its La atom and 1 Cl fewer", "formula": "La₂₄CH₃OCl₇₁", "other_starts_relaxed_by_dft_lie_higher_by_eV": [0.06, 0.11, 0.32], "bonded_neighbours_Å": {"La22": "O96 2.41, Cl77 2.89, Cl85 2.90, Cl65 2.94, Cl75 2.95, Cl76 2.98, Cl56 3.01, Cl57 3.10"}, "bonds_that_tie_it_to_the_surface_Å": {"La22": [2.89, 2.9, 2.94, 2.95, 2.98, 3.01, 3.1]}, "ligands'_bonds_to_metal_atoms_Å": ["OCH₃: O96–La20 2.41, O96–La22 2.41"], "rise_from_its_starting_place_Å": -0.01, "bader_charges_e": {"La22": 2.16, "O96": -1.23, "sum over the ligands": -0.68}, "gap_eV": {"r²SCAN+rVV10": 4.1, "HSE06-D3(BJ)": 5.64}, "dipole_e_Å": 0.31}, {"state": "the surface with 2 OCH₃ on its La atom and 2 Cl fewer", "formula": "La₂₄C₂H₆O₂Cl₇₀", "other_starts_relaxed_by_dft_lie_higher_by_eV": [0.0, 0.0, 0.17], "bonded_neighbours_Å": {"La22": "O95 2.39, O100 2.65, Cl65 2.88, Cl75 2.92, Cl76 2.93, Cl58 2.97, Cl56 3.05, Cl57 3.09"}, "bonds_that_tie_it_to_the_surface_Å": {"La22": [2.88, 2.92, 2.93, 2.97, 3.05, 3.09]}, "ligands'_bonds_to_metal_atoms_Å": ["OCH₃: O95–La20 2.37, O95–La22 2.39", "OCH₃: O100–La16 2.57, O100–La20 2.66, O100–La22 2.65"], "rise_from_its_starting_place_Å": -0.1, "bader_charges_e": {"La22": 2.17, "O95": -1.23, "O100": -1.24, "sum over the ligands": -1.39}, "gap_eV": {"r²SCAN+rVV10": 4.29, "HSE06-D3(BJ)": 5.69}, "band_edges_from_the_vacuum_eV": {"r²SCAN+rVV10": {"highest_filled": -7.57, "lowest_empty": -3.28}, "HSE06-D3(BJ)": {"highest_filled": -8.14, "lowest_empty": -2.45}}, "dipole_e_Å": 0.46, "positions_Å": "La16 14.81 3.28 14.13; La20 11.30 5.26 16.12; La22 11.30 1.29 16.11; Cl56 10.42 -1.06 14.38; Cl57 13.26 -1.07 16.44; Cl58 10.39 -0.94 17.83; Cl65 12.98 1.04 13.78; Cl75 10.46 3.28 14.14; Cl76 8.38 1.20 15.90; O95 10.68 3.28 17.28; C96 9.76 3.43 18.36; H97 8.78 3.04 18.10; H98 9.64 4.49 18.63; H99 10.13 2.90 19.25; O100 13.06 3.27 16.01; C101 13.56 3.27 17.33; H102 14.66 3.26 17.36; H103 13.24 4.16 17.91; H104 13.22 2.40 17.92"}, {"state": "CH₃OH", "formula": "CH₄O", "bonded_neighbours_Å": {"H1": "O2 0.96"}, "bader_charges_e": {"H1": 0.56, "O2": -1.11}}, {"state": "HCl", "formula": "HCl", "bonded_neighbours_Å": {"H1": "Cl2 1.28"}, "bader_charges_e": {"H1": 0.29, "Cl2": -0.29}}, {"state": "the surface without its La atom and 3 Cl", "formula": "La₂₃Cl₆₉", "other_starts_relaxed_by_dft_lie_higher_by_eV": [0.01, 0.19, 0.56], "bonded_neighbours_Å": {"Cl55": "La13 2.77, La14 2.88", "Cl73": "La21 2.77, La20 2.88", "Cl63": "La17 2.80, La16 2.80", "Cl85": "La20 2.76, La16 2.98", "Cl81": "La14 2.76, La17 2.98", "La14": "Cl81 2.76, Cl54 2.85, Cl55 2.88, Cl59 2.89, Cl82 2.90, Cl56 2.90, Cl76 2.94", "La20": "Cl85 2.76, Cl61 2.85, Cl73 2.88, Cl84 2.89, Cl68 2.89, Cl70 2.90, Cl69 2.93", "La16": "9 Cl at 2.80 to 3.09"}, "gap_eV": {"r²SCAN+rVV10": 4.16, "HSE06-D3(BJ)": 5.48}, "dipole_e_Å": 0.16, "positions_Å": "La14 18.58 9.74 15.98; La16 22.20 16.32 14.21; La20 18.58 18.67 15.98; Cl55 17.50 12.23 15.02; Cl63 20.38 14.20 14.05; Cl73 17.50 16.18 15.02; Cl81 20.50 11.62 16.61; Cl85 20.50 16.79 16.61"}, {"state": "LaCl(OCH₃)₂", "formula": "LaC₂H₆O₂Cl", "bonded_neighbours_Å": {"La1": "O3 2.12, O8 2.12, Cl2 2.66"}, "bader_charges_e": {"La1": 2.11, "Cl2": -0.76, "O3": -1.25, "O8": -1.25}, "homo_lumo_gap_eV": {"r²SCAN+rVV10": 4.76, "HSE06-D3(BJ)": 5.3}, "positions_Å": "La1 8.59 10.22 7.90; Cl2 7.54 11.45 10.01; O3 7.72 8.34 7.49; C4 7.24 7.02 7.38; H5 6.71 6.89 6.43; H6 8.06 6.30 7.41; H7 6.55 6.79 8.20; O8 10.70 10.11 7.93; C9 12.08 9.92 8.10; H10 12.29 8.92 8.49; H11 12.49 10.65 8.81; H12 12.61 10.03 7.15"}, {"state": "LaCl₃", "formula": "LaCl₃", "bonded_neighbours_Å": {"La1": "Cl3 2.58, Cl4 2.58, Cl2 2.58"}, "bader_charges_e": {"La1": 2.07, "Cl4": -0.69}}]}, "run_times": ["r²SCAN+rVV10 relaxation in our DFT code, with the learned potential PET-MAD choosing the steps, 17 runs (92 to 104 atoms): 38 to 339 s each on 16 vCPUs (AMD EPYC, Intel Xeon).", "r²SCAN+rVV10 single point in our DFT code, with a search for lower electronic states, 17 runs (92 to 104 atoms): 76 to 290 s each on 16 vCPUs (AMD EPYC, Intel Xeon).", "search for low forms with the learned potential PET-MAD and D3(BJ), 7 runs (92 to 104 atoms): 737 to 2,446 s each on 16 vCPUs (AMD EPYC, Intel Xeon).", "search for low forms with the learned potential PET-MAD and D3(BJ) (96 atoms): 1,406 s on 32 vCPUs (AMD EPYC).", "rev-vdW-DF2 single point in our DFT code, with a search for lower electronic states, 5 runs (92 to 104 atoms): 58 to 171 s each on 16 vCPUs (AMD EPYC, Intel Xeon).", "RPBE single point in our DFT code, with a search for lower electronic states, 5 runs (92 to 104 atoms): 40 to 156 s each on 16 vCPUs (AMD EPYC, AMD EPYC 9755, Intel Xeon).", "HSE06-D3(BJ) single point in our DFT code, with a search for lower electronic states, 3 runs (92 to 96 atoms): 18 to 22 s each on one H200.", "ωB97M-V single point in our DFT code, with a search for lower electronic states, 3 runs (96 to 104 atoms): 46 to 68 s each on one H100.", "HSE06-D3(BJ) single point in our DFT code, with a search for lower electronic states, 2 runs (100 to 104 atoms): 21 to 22 s each on one H100.", "search for a molecule's low forms with the learned potential OrbMol-v2, 4 runs (2 to 12 atoms): 9 to 30 s each on 8 vCPUs (AMD EPYC, Intel Xeon).", "r²SCAN+rVV10 relaxation of a molecule in our DFT code, with the learned potential OrbMol-v2 choosing the steps, 4 runs (2 to 12 atoms): 13 to 93 s each on 16 vCPUs (AMD EPYC, Intel Xeon).", "r²SCAN+rVV10 single point of a molecule in our DFT code, with a search for lower electronic states, 4 runs (2 to 12 atoms): 37 to 68 s each on 8 vCPUs (AMD EPYC).", "rev-vdW-DF2 single point of a molecule in our DFT code, with a search for lower electronic states, 4 runs (2 to 12 atoms): 20 to 47 s each on 8 vCPUs (AMD EPYC).", "RPBE single point of a molecule in our DFT code, with a search for lower electronic states, 4 runs (2 to 12 atoms): 9 to 42 s each on 8 vCPUs (AMD EPYC, Intel Xeon).", "HSE06-D3(BJ) single point of a molecule in our DFT code, with a search for lower electronic states, 3 runs (2 to 6 atoms): 17 to 31 s each on 8 vCPUs (AMD EPYC).", "ωB97M-V single point of a molecule in our DFT code, with a search for lower electronic states, 3 runs (2 to 6 atoms): 60 to 80 s each on 8 vCPUs (AMD EPYC).", "ωB97M-V single point in our DFT code, with a search for lower electronic states, 2 runs (92 atoms): 45 to 48 s each on one H200.", "HSE06-D3(BJ) single point of a molecule in our DFT code, with a search for lower electronic states (12 atoms): 17 s on one H100.", "ωB97M-V single point of a molecule in our DFT code, with a search for lower electronic states (12 atoms): 23 s on one H100.", "r²SCAN+rVV10 single point of the bulk crystal in our DFT code, with a search for lower electronic states (8 atoms): 7 s on 16 vCPUs (AMD EPYC).", "rev-vdW-DF2 single point of the bulk crystal in our DFT code, with a search for lower electronic states (8 atoms): 5 s on 16 vCPUs (AMD EPYC).", "RPBE single point of the bulk crystal in our DFT code, with a search for lower electronic states (8 atoms): 5 s on 16 vCPUs (AMD EPYC).", "HSE06-D3(BJ) single point of the bulk crystal in our DFT code, with a search for lower electronic states (8 atoms): 97 s on 16 vCPUs (AMD EPYC).", "ωB97M-V single point of the bulk crystal in our DFT code, with a search for lower electronic states (8 atoms): 18 s on one H200."]}